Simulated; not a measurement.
{"material": "amorphous Ge₃₉Sb₁₀Te₅₁", "family": "selector and phase-change alloys", "design": {"base": "Te", "second": "Ge", "second_percent": 39, "third": "Sb", "third_percent": 10, "fourth": null, "fourth_percent": 0}, "nominal_atomic_percent": {"Ge": 39.0, "Sb": 10.0, "Te": 51.0}, "method": "One cell of this glass, which learned potentials quenched from the melt and DFT then relaxed. One cell's values scatter about the glass's. The melts were cooled under a load, which was chosen to bring six trial glasses near their measured densities. So fast a quench leaves more disorder than a real glass has, and the composition may really crystallise or unmix. VASP then calculated the cells in r²SCAN+rVV10 at one k-point, without spin. A cell counts as relaxed if no force is over 0.15 eV/Å. A learned potential proposes how the ions follow a strain or a field, and directions in which it slides are pinned. That can leave one cell's modulus a fifth too high. The moduli are Voigt's averages, an upper bound. Neighbours are counted within 0.4 Å of the sum of their covalent radii but not across four-membered rings, and their means are over the atoms. The mean bond length averages each kind of bond's median. The formation energy is from the elements' crystals and molecules, whose runs had their own cutoff and k-meshes, with no correction. The electrons' responses are plain r²SCAN's. The spectrum is of independent electrons on a finer mesh, with the empty bands raised by HSE06's shift. Tauc's line is fitted where α is 100,000 to 400,000 per cm. The index is at 1550 nm, from that spectrum alone. The index leaves out the defects' absorption, below the Tauc gap or under 0.25 eV in r²SCAN. A nearly gapless cell's index can be a fifth from the others'.", "check_against_measurements": {"summary": "Against measurements on chalcogenide films and glasses, this method's mean error, and its root-mean-square error in a change, were: density 3% low and 4% (32 cases, and 1 with no value); Young's modulus 14% low and 20% (32 cases); index 7% high and 11% (18 cases); dielectric constant κ 4% high and 24% (8 cases, and 2 with no value); Tauc gap 22% low and 29% (27 cases). Over amorphous materials of all sorts, they were 1% high and 2% for 50 bond lengths, and 1% high and 13% for 53 coordination numbers. Between like materials the Tauc gap did no better than predicting no change. There were too few cases to judge dielectric constant κ. No formation energy or thermal conductivity was compared.", "properties": {"density": {"bar": "met", "least_change_taken_as_resolved": "10%"}, "Young's modulus": {"bar": "missed, with an error in a change of 20%, against a bar of 13% and 44% for predicting no change", "least_change_taken_as_resolved": "22%"}, "refractive index": {"bar": "missed, with an error in a change of 11%, against a bar of 3.5% and 22% for predicting no change", "least_change_taken_as_resolved": "13%"}, "mean bond length": {"bar": "missed, with an error in a change of 2.7% among films, against a bar of 2% and 22% for predicting no change", "least_change_taken_as_resolved": "4%"}, "mean coordination number": {"bar": "missed, with an error in a change of 13% (15% among films), against a bar of 10% and 69% for predicting no change", "least_change_taken_as_resolved": "17%"}}, "failed": {"Tauc gap, between like materials": "an error in a change of 29%, against a bar of 9% and 24% for predicting no change"}}, "doubts": ["Its gap in r²SCAN is under 0.25 eV on the spectrum's finer mesh, and defect levels often inflate such a cell's ε∞, which here is 18.4."], "atoms_in_the_cell": {"Ge": 39, "Sb": 10, "Te": 51}, "density_g_per_cm3": 5.578, "youngs_modulus_gpa": 26.527, "mean_coordination": 2.84, "mean_bond_length_angstrom": 2.735, "formation_energy_ev_per_atom": 0.055, "refractive_index": 4.76, "tauc_gap_ev": 0.514, "bulk_modulus_gpa": 20.17, "shear_modulus_gpa": 10.356, "electronic_dielectric_constant": 18.403, "hse06_gap_between_levels_at_gamma_ev": 0.694, "failures": [], "structure_from_the_learned_potential": {"cubic_cell_side_angstrom": 14.522, "positions_angstrom": {"Ge": [[2.167, 6.895, 7.575], [14.089, 5.212, 1.807], [10.875, 12.444, 13.738], [14.436, 1.256, 3.766], [3.937, 8.317, 14.073], [9.738, 11.352, 1.309], [1.184, 5.783, 0.072], [14.025, 13.487, 11.253], [6.28, 6.549, 7.413], [7.63, 2.877, 12.285], [6.83, 12.956, 3.84], [13.115, 5.243, 11.993], [11.055, 8.962, 11.154], [2.013, 13.306, 11.17], [0.611, 6.677, 11.123], [8.427, 2.518, 4.123], [7.058, 3.091, 8.231], [8.795, 3.254, 10.053], [0.16, 14.142, 7.637], [5.116, 4.381, 7.392], [8.575, 14.483, 11.626], [13.964, 7.239, 4.694], [12.96, 8.19, 8.088], [5.857, 8.342, 3.071], [7.511, 0.684, 7.772], [7.56, 2.014, 0.12], [14.442, 2.029, 14.351], [4.674, 13.387, 2.464], [0.162, 12.895, 0.943], [8.432, 9.682, 11.646], [2.641, 10.47, 14.391], [13.195, 1.079, 12.318], [8.259, 13.838, 5.79], [12.449, 8.697, 1.569], [0.234, 3.573, 8.545], [8.874, 5.636, 1.273], [11.032, 9.605, 4.849], [0.873, 12.482, 3.536], [0.513, 4.645, 4.571]], "Sb": [[2.094, 10.246, 4.383], [4.052, 3.751, 5.018], [4.807, 14.363, 14.435], [10.022, 5.587, 9.169], [8.275, 6.687, 5.533], [7.379, 10.164, 6.476], [7.25, 10.747, 13.875], [4.551, 4.412, 13.335], [4.231, 9.779, 10.194], [3.578, 0.111, 7.917]], "Te": [[6.851, 5.609, 3.301], [9.733, 0.853, 9.263], [9.467, 2.994, 1.603], [12.546, 2.988, 10.611], [12.711, 2.194, 7.196], [1.657, 2.695, 6.184], [10.135, 9.067, 14.473], [4.406, 8.472, 7.563], [5.229, 2.375, 11.436], [9.005, 4.089, 6.604], [7.729, 13.979, 0.422], [3.241, 4.914, 9.072], [5.273, 11.927, 5.795], [4.658, 11.634, 12.909], [11.451, 7.105, 3.606], [7.465, 5.311, 13.373], [14.035, 9.051, 10.242], [9.849, 12.005, 11.317], [4.135, 7.31, 11.661], [0.344, 7.962, 13.445], [2.056, 1.259, 10.075], [1.397, 3.262, 2.314], [8.139, 9.713, 3.666], [2.199, 12.223, 8.259], [3.514, 6.297, 1.179], [13.066, 5.65, 7.518], [6.858, 10.583, 9.674], [7.341, 6.453, 9.815], [3.008, 6.382, 5.031], [6.467, 8.254, 0.386], [10.397, 8.622, 8.43], [13.68, 9.69, 6.072], [13.364, 11.714, 13.184], [13.574, 13.344, 5.264], [12.476, 4.212, 14.424], [1.826, 14.422, 13.948], [5.906, 13.971, 9.405], [6.102, 1.157, 4.175], [10.158, 0.575, 4.642], [4.003, 10.761, 2.233], [12.07, 11.111, 2.778], [0.688, 8.541, 2.603], [9.59, 11.861, 6.921], [12.789, 12.876, 9.058], [10.685, 6.385, 11.928], [12.6, 3.169, 4.585], [10.746, 0.593, 13.257], [5.145, 2.69, 1.09], [1.636, 3.927, 12.767], [12.965, 0.337, 1.611], [2.688, 14.343, 3.908]]}}, "structure_relaxed_by_dft": {"cubic_cell_side_angstrom": 14.648, "positions_angstrom": {"Ge": [[2.109, 6.992, 7.942], [14.126, 5.502, 1.747], [11.026, 12.634, 13.868], [14.56, 1.312, 3.695], [4.063, 8.378, 14.147], [9.866, 11.208, 1.089], [1.218, 6.005, 0.054], [14.232, 13.769, 11.368], [6.323, 6.515, 7.574], [7.784, 2.975, 12.585], [6.352, 13.323, 4.408], [13.306, 5.31, 12.006], [11.16, 8.993, 10.879], [2.075, 13.508, 11.558], [0.638, 6.739, 11.127], [7.946, 2.525, 4.035], [7.138, 3.018, 8.269], [8.832, 3.089, 10.18], [0.116, 14.215, 7.271], [5.127, 4.358, 7.534], [8.707, 14.434, 11.699], [13.957, 7.225, 4.397], [13.143, 8.111, 7.973], [5.959, 8.663, 3.09], [7.209, 0.662, 7.504], [7.957, 2.095, 0.361], [14.599, 2.274, 14.506], [4.649, 13.431, 2.481], [0.071, 13.337, 0.885], [8.498, 9.823, 11.718], [2.698, 10.553, 14.246], [13.328, 1.245, 12.419], [8.389, 13.843, 5.818], [12.485, 8.451, 1.356], [0.652, 3.288, 8.656], [8.981, 5.89, 1.395], [11.039, 9.638, 4.722], [0.759, 12.602, 3.319], [0.388, 4.685, 4.98]], "Sb": [[1.978, 10.396, 4.212], [4.066, 4.047, 5.084], [5.148, 0.0, 0.094], [10.116, 5.352, 9.235], [8.293, 6.652, 5.673], [7.512, 10.182, 6.573], [7.275, 11.037, 13.937], [4.641, 4.622, 13.634], [4.433, 9.967, 10.294], [3.366, 14.178, 7.932]], "Te": [[6.846, 5.912, 3.322], [9.738, 0.77, 9.373], [9.767, 3.328, 1.855], [12.831, 3.113, 10.593], [12.956, 1.657, 7.323], [1.878, 2.591, 6.179], [10.41, 9.018, 14.264], [4.528, 8.461, 7.755], [5.32, 2.481, 11.839], [8.969, 3.948, 6.352], [7.963, 14.151, 0.726], [3.19, 4.841, 9.214], [5.144, 11.71, 6.085], [4.717, 11.923, 12.946], [11.311, 7.126, 3.545], [7.615, 5.415, 13.605], [14.007, 9.042, 10.244], [10.085, 12.056, 11.438], [4.353, 7.12, 11.898], [0.534, 8.157, 13.382], [2.16, 1.146, 10.051], [1.199, 3.513, 2.438], [8.151, 10.186, 3.687], [2.383, 11.689, 9.023], [3.49, 6.531, 1.322], [13.717, 5.581, 7.57], [7.018, 10.955, 9.691], [7.545, 6.478, 9.899], [2.735, 6.543, 5.315], [6.587, 8.506, 0.411], [10.541, 8.411, 8.2], [13.821, 9.601, 5.953], [13.589, 11.961, 13.41], [13.484, 13.386, 4.968], [12.543, 4.444, 14.439], [1.95, 0.121, 14.282], [5.749, 14.372, 9.439], [5.534, 1.074, 5.364], [9.884, 0.646, 4.368], [3.949, 10.905, 2.092], [12.187, 10.92, 2.547], [0.604, 8.705, 2.438], [9.724, 11.947, 6.96], [13.097, 13.013, 9.093], [10.85, 6.44, 11.782], [12.717, 2.948, 4.855], [10.841, 0.648, 13.294], [5.578, 2.599, 1.435], [1.76, 4.091, 12.926], [12.951, 0.513, 1.607], [2.589, 14.455, 3.768]]}}, "run_times": ["melt and quench on a learned NEP in LAMMPS, and an anneal on PET-MAD-S 1.6, 6 runs (100 atoms): 654 to 858 s each on 4 vCPUs (Intel Xeon).", "r²SCAN+rVV10 relaxation in VASP, 6 runs (100 atoms): 600 to 2,120 s each on 16 vCPUs (AMD EPYC, Intel Xeon).", "r²SCAN response to a field in VASP, with no result, 2 runs: 111 to 114 s each on 16 vCPUs (AMD EPYC).", "r²SCAN+rVV10 elastic constants in VASP, 6 runs (100 atoms): 810 to 2,460 s each on 16 vCPUs (AMD EPYC, Intel Xeon).", "HSE06 levels in VASP, 4 runs (100 atoms): 168 to 253 s each on 16 vCPUs (AMD EPYC, Intel Xeon).", "r²SCAN optical spectrum in VASP, 4 runs (100 atoms): 637 to 896 s each on 16 vCPUs (AMD EPYC, Intel Xeon).", "r²SCAN response to a field in VASP, 2 runs (100 atoms): 4,024 to 6,341 s each on 16 vCPUs (AMD EPYC).", "r²SCAN+rVV10 force constants in VASP (100 atoms): 572 s on 16 vCPUs (Intel Xeon)."]}